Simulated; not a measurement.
{"formula": "Cs2TaNiSe4", "space_group": "C2/c", "property": "magnetic ground state among collinear orders", "method": {"name": "r²SCAN+rVV10", "program": "dft", "known_error": "On insulators without a U in our tests, it told rightly whether a magnet has a net moment or is an antiferromagnet in 124 of 135, missed measured ordered moments by 0.4 μB on average, and gave an order to 9 of 22 that really have none. Its competing phases and elements may have used any of our builds. Put on one zero, their energies agreed within 0.13 meV per atom in nine of ten, but about one magnetic run in fifty ended in another state."}, "notes": ["The moments are spins alone, and a site's is that within a sphere whose radius is about 0.4 of its atom's shortest bond.", "A label such as Se2 counts that element's sites, in the structure's order.", "The values with spin–orbit coupling rest on a further run, with no atom moved and the spins started along c. All the others leave it out.", "r²SCAN's large moments can open a gap in a chalcogenide or pnictide of Fe, Co or Ni that is really a metal, as FeSe is, though a real gap may also be over twice as wide."], "caution": "Some of these results are doubtful; see the notes after them.", "values": {"magnetic_order": "ferromagnetic", "kind_of_order_is_decided_in_this_method": false, "net_moment_μB_per_formula_unit": 1.0, "magnetisation_T": 0.045, "site_moments_μB": {"Ni": 0.86, "Ta": -0.05, "Se2": 0.03}, "with_spin_orbit": {"sizes_of_spin_moments_μB": {"Ni": 0.85}, "net_spin_moment_μB_per_formula_unit": 1.0}, "without_it_on_the_same_k_points": {"sizes_of_spin_moments_μB": {"Ni": 0.86}, "net_spin_moment_μB_per_formula_unit": 1.0}, "list_of_orders": [{"order": "spins opposed in all of the Ni–Ni pairs at 5.77 Å and 1/4 at 7.43 Å", "energy_meV_per_magnetic_atom": -0.4}, {"order": "spins opposed in all of the Ni–Ni pairs at 5.77 Å and 3/4 at 7.43 Å", "energy_meV_per_magnetic_atom": -0.4}, {"order": "spins opposed in none of the Ni–Ni pairs at 5.77 Å and half at 7.43 Å", "energy_meV_per_magnetic_atom": -0.1}, {"order": "spins opposed in none of the Ni–Ni pairs at 5.77 Å and all at 7.43 Å", "energy_meV_per_magnetic_atom": 0.0}, {"order": "parallel spins", "energy_meV_per_magnetic_atom": 0}]}, "structure": {"cell": {"a": 14.304, "b": 5.765, "c": 14.428, "beta": 118.52}, "sites": [["Cs", "8f", 0.1806, 0.1413, 0.1059], ["Ni", "4e", 0, 0.3889, 0.25], ["Ta", "4e", 0, 0.894, 0.25], ["Se", "8f", 0.0438, 0.3582, 0.6431], ["Se", "8f", 0.1465, 0.144, 0.3598]], "relaxed_in": "r²SCAN+rVV10", "starting_structure": "a calculated one, made by putting other elements into a structure from the Materials Project or the Crystallography Open Database and relaxing it with the learned potential PET-OMat"}, "ground_state": {"method": "r²SCAN+rVV10", "program": "dft", "energy_above_hull_meV_per_atom": 9}, "notes_on_the_results": {"notes": ["By their coarse meshes of k-points, the list's energies can be several meV off.", "The lowest orders that were compared lie within 1 meV per magnetic atom of each other, so in this method the crystal would order only below about 10 K, if at all, unless other pairs of spins couple more strongly.", "The crystal's relaxation began in space group Fddd with 16 atoms in the primitive cell, and didn't keep that symmetry.", "The magnetic order is undecided, since the lowest states are too close to rank with confidence. One of them has opposed spins and no net moment, and the values are for another.", "This is the lowest state found from six collinear starts. The list's distances and energies, per Ni, are from rougher runs with fewer k-points, on the structure to which parallel spins first relaxed. With the two compared states relaxed and with the full k-points, the best other state (spins opposed in none of the pairs at 5.77 Å and all at 7.43 Å) lies 0.3 meV per Ni higher. In the rougher runs, an opposed order at −0.4 meV per Ni has a gap in r²SCAN+rVV10 that is 0.08 eV wider than parallel spins'. The list leaves out the state without moments, which lies at +369.", "Parallel spins gain 7.8 meV per Ni by a distortion that changes the crystal's symmetry, to which an opposed order led, and the comparison allows for that."]}}